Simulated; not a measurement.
{"formula": "Ti2RuIr", "space_group": "Fm-3m", "property": "relaxed structure and formation energy", "method": {"name": "r²SCAN", "program": "dft", "known_error": "On alloys and other crystals with few anions or none in our tests, it missed measured formation enthalpies by 0.05 eV per atom and volumes by 1.5% on average. Its competing phases and elements may have used any of our builds. Put on one zero, their energies agreed within 0.13 meV per atom in nine of ten, but about one magnetic run in fifty ended in another state."}, "notes": ["A learned potential took the relaxation's first steps, and DFT finished it. No distortion of lower symmetry was looked for, except any that an order of spins or orbitals brings, so the crystal may be unstable against one.", "The values with spin–orbit coupling rest on a further run, with no atom moved and the spins started along c. All the others leave it out.", "The hull is built from a list of measured and predicted phases of these elements, in the same method. Most of those were relaxed by a learned potential and then loosely by DFT, which in a few left the potential's cell as it was.", "In our tests the cohesive energies of 22 transition metals missed by 0.4 eV per atom on average, and a compound carries its elements' errors in proportion.", "The states at the Fermi level are averaged over about 0.1 eV.", "The formation energy is relative to ω-Ti (lower in r²SCAN than its usual form), hcp Ru and fcc Ir.", "Our list of phases has no other structure of this formula, so none was compared.", "The relaxed crystal is itself among the listed phases, one from the Materials Project."], "caution": "Some of these results are doubtful; see the notes after them.", "values": {"formation_energy_eV_per_atom": -0.867, "energy_above_hull_meV_per_atom": 35, "cohesive_energy_eV_per_atom": 6.56, "band_gap_eV": 0.0, "states_at_fermi_level_per_eV_per_atom": 0.95, "unenhanced_sommerfeld_coefficient_mJ_per_K2_per_mol_of_atoms": 2.25, "density_g_per_cm3": 11.06, "volume_Å3_per_atom": 14.6, "magnetic_order": "ferromagnetic", "kind_of_order_is_decided_in_this_method": false, "net_moment_μB_per_formula_unit": 0.16, "formation_energy_with_spin_orbit_eV_per_atom": -0.866, "band_gap_with_spin_orbit_eV": 0.0, "states_at_fermi_level_with_spin_orbit_per_eV_per_atom": 0.94, "dimensions_of_bonding": 3, "is_polar": false, "nearest_neighbours_Å": {"Ti–Ir": 2.67, "Ti–Ru": 2.67}, "neighbours": {"Ti": "4 Ru at 2.67 Å, 4 Ir at 2.67 Å and 6 Ti at 3.08 Å", "Ru": "8 Ti at 2.67 Å and 6 Ir at 3.08 Å", "Ir": "8 Ti at 2.67 Å and 6 Ru at 3.08 Å"}, "lowest_mixture_of_other_formulas": [{"formula": "Ti6Ru5Ir", "space_group": "Immm", "share_of_atoms": 0.6, "formation_energy_eV_per_atom": -0.865, "structure_is_from": "Alexandria"}, {"formula": "TiIr", "space_group": "Cmmm", "share_of_atoms": 0.4, "formation_energy_eV_per_atom": -0.957, "structure_is_from": "OQMD"}], "energy_above_that_mixture_meV_per_atom": 35}, "structure": {"cell": {"a": 6.159}, "sites": [["Ti", "8c", 0.25, 0.25, 0.25], ["Ru", "4a", 0, 0, 0], ["Ir", "4b", 0.5, 0.5, 0.5]], "relaxed_in": "r²SCAN", "before_relaxation": {"source": "a calculated one from the Materials Project", "space_group": "Fm-3m", "cell": {"a": 6.202}, "sites": [["Ti", "8c", 0.25, 0.25, 0.25], ["Ru", "4a", 0, 0, 0], ["Ir", "4b", 0.5, 0.5, 0.5]]}}, "notes_on_the_results": {"notes": ["The magnetic order is undecided, since the lowest states are too close to rank with confidence. DFT often gives a metal weak moments that the real one lacks, so this one's may not be real."]}, "run_times": {"relaxation_and_ground_state": ["The learned potential PET-MAD, first guess at the structure, which DFT may not use (4 atoms): 12 s on 4 vCPUs (AMD EPYC).", "r²SCAN single point, 8 runs (4 atoms): from 3 s (8×8×8 k-mesh, light settings) to 6 s (6×6×6 k-mesh, spin-polarised) on 4 vCPUs (AMD EPYC), summing to 36 s.", "r²SCAN relaxation, 3 runs (4 atoms): from 12 s (9×9×9 k-mesh, spin-polarised, 4 steps) to 13 s (15×15×15 k-mesh, 4 steps) on 4 vCPUs (AMD EPYC), summing to 38 s.", "r²SCAN relaxation (4 atoms, 15×15×15 k-mesh, spin-polarised, 4 steps): 13 s on 16 vCPUs (AMD EPYC).", "r²SCAN single point with band energies (4 atoms, 15×15×15 k-mesh, bands at 132 k-points, spin-polarised): 20 s on 4 vCPUs (AMD EPYC).", "r²SCAN single point with density of states (4 atoms, 13×13×13 k-mesh, spin-polarised): 18 s on 4 vCPUs (AMD EPYC).", "r²SCAN+SOC single point with density of states (4 atoms, 13×13×13 k-mesh): 24 s on 16 vCPUs (AMD EPYC).", "Together these used 18 vCPU-minutes."]}}